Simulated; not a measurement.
{"formula": "CuBe2GaSe4", "space_group": "I-42m", "property": "lattice thermal conductivity", "of": {"temperature_K": 300}, "method": {"name": "the phonons' Boltzmann equation with three-phonon, four-phonon and isotope scattering, and wave-like tunnelling between branches, on forces from r²SCAN", "program": "The DFT code, phono3py 4.13 and FourPhonon 1.3, with our own scripts for the force constants", "known_error": "In our test of r²SCAN near 300 K on 44 crystals that are bonded in three dimensions, it lay typically 13% above single crystals' measured values and 50% above polycrystals', and one in ten was off by a factor of 2."}, "notes": ["The crystal is taken as perfectly ordered, and any mixing of its elements on one kind of site, as in a solid solution, would usually lower the conductivity, and greatly if their masses differ widely.", "The conductivity is a mean over directions, for the perfect lattice as it is at 0 K, whether or not that survives to this temperature.", "The force constants were fitted to the forces in 140 randomly displaced supercells, with Born charges found by perturbation theory with r²SCAN.", "The strongest bonds set the cubic forces' share, which says little of a loosely held atom.", "The carriers' medians are weighted by the heat that each mode carries, and that of the free path needn't be the product of the other two. These medians follow whichever modes still carry the heat, so more scattering can raise them.", "Branches are counted from the lowest at each wavevector.", "The phonons' mesh has 1,210 wavevectors, and a listed mode's share of the heat is that of all its equivalent wavevectors together. The modes nearest Γ also stand for the longer waves that the mesh misses, so their shares, and those of the lowest frequencies, depend on the mesh.", "Tunnelling between branches is in the conductivity, and is left out of the shares of the heat and of the medians.", "The grains' walls are taken to scatter every phonon. The values by axis within one grain have the bulk crystal's tunnelling.", "Wavevectors q are in the reciprocal axes of the conventional cell.", "The remaining notes are on the crystal's structure and ground state.", "r²SCAN puts Cu's and Ag's filled d levels too high, so such a compound's gap is typically 0.6 to 1.1 eV too narrow, and can close."], "values": {"conductivity_W_per_m_K": 17, "conductivity_by_axis_W_per_m_K": {"a": 18, "b": 18, "c": 15}, "isotopically_pure_conductivity_W_per_m_K": 18, "conductivity_in_100_nm_grains_W_per_m_K": 7.0, "conductivity_by_axis_within_one_100_nm_grain_W_per_m_K": {"a": 7.8, "b": 7.8, "c": 5.3}, "frequency_below_which_heat_is_carried_in_100_nm_grains_cm-1": {"50%": 70, "90%": 157}, "percent_of_heat_by_the_lowest_three_branches_in_100_nm_grains": 62, "lattice_thermal_diffusivity_mm2_per_s": 9.0, "isochoric_heat_capacity_MJ_per_m3_K": 1.88, "heat_carriers": {"median_free_path_nm": 180, "median_speed_km_per_s": 2.5, "median_lifetime_ps": 62, "percent_of_heat_capacity_that_carries_half_the_heat": 0.98}, "frequency_below_which_heat_is_carried_cm-1": {"50%": 49, "90%": 128}, "percent_of_heat_by_frequency_cm-1": {"0 to 20": 14, "20 to 40": 23, "40 to 60": 27, "60 to 80": 17, "80 to 100": 3, "100 to 120": 4, "120 to 140": 5, "140 to 160": 3, "over 160": 4}, "percent_of_heat_by_branch": {"1": 38, "2": 24, "3": 20, "4": 1, "5": 1, "6": 1, "7 to 24": 15}, "modes_that_carry_the_most_heat": [{"branch": 1, "at": "q = (1/11, 0, 1/5)", "equivalent_wavevectors": 8, "frequency_cm-1": 20, "speed_km_per_s": 2.4, "lifetime_ps": 510, "percent_of_heat": 4.8}, {"branch": 3, "at": "q = (1/11, 0, 0)", "equivalent_wavevectors": 4, "frequency_cm-1": 27, "speed_km_per_s": 4.7, "lifetime_ps": 180, "percent_of_heat": 3.6}, {"branch": 3, "at": "q = (1/11, 0, 1/5)", "equivalent_wavevectors": 8, "frequency_cm-1": 43, "speed_km_per_s": 5.0, "lifetime_ps": 83, "percent_of_heat": 3.4}, {"branch": 1, "at": "q = (1/11, 0, 0)", "equivalent_wavevectors": 4, "frequency_cm-1": 17, "speed_km_per_s": 3.1, "lifetime_ps": 260, "percent_of_heat": 2.4}, {"branch": 2, "at": "q = (1/11, 0, 0)", "equivalent_wavevectors": 4, "frequency_cm-1": 19, "speed_km_per_s": 3.1, "lifetime_ps": 230, "percent_of_heat": 2.1}, {"branch": 3, "at": "q = (1/11, 1/11, 0)", "equivalent_wavevectors": 4, "frequency_cm-1": 41, "speed_km_per_s": 4.9, "lifetime_ps": 110, "percent_of_heat": 2.1}, {"branch": 2, "at": "q = (1/11, 1/11, 1/5)", "equivalent_wavevectors": 8, "frequency_cm-1": 26, "speed_km_per_s": 2.5, "lifetime_ps": 200, "percent_of_heat": 1.9}, {"branch": 1, "at": "q = (1/11, 1/11, 0)", "equivalent_wavevectors": 4, "frequency_cm-1": 19, "speed_km_per_s": 2.3, "lifetime_ps": 410, "percent_of_heat": 1.8}], "heat_capacity_weighted_anharmonic_linewidth_percent_of_frequency": 0.87, "cubic_forces_at_classical_thermal_displacements_percent_of_harmonic": 18, "four_phonon_percent_of_heat_carrying_phonons_scattering": 9, "tunnelling_percent_of_conductivity": 1}, "structure": {"cell": {"a": 5.37, "c": 10.769}, "sites": [["Cu", "2a", 0, 0, 0], ["Be", "4d", 0, 0.5, 0.25], ["Ga", "2b", 0, 0, 0.5], ["Se", "8i", 0.248, 0.248, 0.1355]], "relaxed_in": "r²SCAN", "starting_structure": "a calculated one, made by putting other elements into a structure from the Materials Project or the Crystallography Open Database and relaxing it with the learned potential PET-OMat"}, "ground_state": {"method": "r²SCAN", "program": "dft", "energy_above_hull_meV_per_atom": 26, "magnetic_order": "none"}, "notes_on_the_results": {"notes": ["The conductivity would be 11% higher without four-phonon scattering, and 2% lower in the relaxation-time approximation.", "Our own correction for the longest sound waves, which phono3py's mesh samples poorly, gives 12% of the conductivity.", "By the fitted force constants, the lowest optical mode at Γ is 98 cm⁻¹, moving the atoms mostly perpendicular to c, with 54% of its kinetic energy on Se and 42% on Cu; and the lowest mode of the waves that double the cell, at q = (1/2, 1/2, 0), is 67 cm⁻¹, moving the atoms mostly perpendicular to c, with 45% of its kinetic energy on Se, 36% on Cu and 19% on Ga.", "A separate calculation of its harmonic spectrum, by frozen waves, found no imaginary mode at its own wavevectors."]}, "run_times": {"this_property": ["Drawing of randomly displaced supercells: 2 s on 4 vCPUs (AMD EPYC).", "r²SCAN single point, 70 runs: from 9 s (40 atoms, 9 k-points) to 23 s (40 atoms, 24 k-points) on 16 vCPUs (AMD EPYC), summing to 16 min.", "r²SCAN single point, 74 runs: from 14 s (24 atoms, 9 k-points) to 40 s (32 atoms, 12 k-points) on 4 vCPUs (AMD EPYC), summing to 33 min.", "r²SCAN DFPT permittivity and Born charges with their ground state (8 atoms, 5×5×5 k-mesh, further k-points of its own for the field's response): 24 s on 16 vCPUs (AMD EPYC).", "phono3py and FourPhonon, phonon Boltzmann transport with three-phonon scattering and randomly sampled four-phonon processes, after a fit of force constants to given forces (8 atoms, 1,210 three-phonon q-points): 3.9 min on 16 vCPUs (AMD EPYC).", "Together these used 7.6 vCPU-hours."]}}